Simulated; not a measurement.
{"formula": "Dy2O3", "space_group": "Ia-3", "property": "a dopant's or impurity's charge states, levels and formation energy", "of": {"defect": "B on O's site"}, "series": ["Guests on O's site in Dy2O3 (Ia-3)", "B on O's site in different crystals"], "results": {"r²SCAN": {"method": {"name": "r²SCAN supercell at one k-point, searched from several starting structures in PBEsol, corrected for its size, and set against HSE06's band edges, with the energies of the states that are stable or nearly so from a larger supercell of 160 atoms", "program": "VASP 6.6.1 for the supercells and the alignment of the band edges, and our DFT code for the host's permittivities, gap in HSE06 and competing phases, with our own scripts for the search, the relaxations and the size correction", "known_error": "As it's run here, against 16 measured levels of s and p elements on a site (12 in Si or Ge), this method was 0.09 eV off on average, or 7% of the gap (34% at worst), where guessing mid-gap is 31% off. That passed our mark. It gave no value for 2 more. The tests of the method as it's run here weren't blind: the calculation, and our rules for which values count, were refined after results on those cases had been seen, though nothing was fitted to them. Formation energies were checked only for 8 interstitial 3d metals in Si, and were 0.43 eV (16%) from measured ones on average, and mostly too low.", "formation_energies": "They are VASP's, all lowered by 0.27 eV, which is our DFT code's difference from it on single points at a charge of +3, each with its own elements. That is because VASP's PAW files here are lighter. For these runs in our DFT code, VASP's structures were stretched evenly by 0.67% in length, to its own lattice for this crystal. At a charge of −3 the shifted energy still lies about 0.34 eV above our DFT code's."}, "values": {"host_band_gap_in_HSE06_eV": 5.45, "stable_charges": [5, 4, 3, 2, 0, -1, -2, -3], "further_charges_may_be_stable": true, "transition_levels": [{"charges": "+5/+4", "above_valence_band_eV": 2.46, "below_conduction_band_eV": 2.99}, {"charges": "+4/+3", "above_valence_band_eV": 2.61, "below_conduction_band_eV": 2.84}, {"charges": "+3/+2", "above_valence_band_eV": 3.5, "below_conduction_band_eV": 1.95}, {"charges": "+2/0", "above_valence_band_eV": 4.11, "below_conduction_band_eV": 1.34}, {"charges": "0/-1", "above_valence_band_eV": 4.41, "below_conduction_band_eV": 1.04}, {"charges": "-1/-2", "above_valence_band_eV": 5.23, "below_conduction_band_eV": 0.22}, {"charges": "-2/-3", "above_valence_band_eV": 5.36, "below_conduction_band_eV": 0.09}], "formation_energy_with_fermi_level_at_valence_band_top_eV": {"+5": -7.62, "+4": -5.16, "+3": -2.55, "+2": 0.95, "+1": 5.12, "0": 9.17, "-1": 13.58, "-2": 18.81, "-3": 24.17}, "formation_energy_with_fermi_level_in_mid_gap_eV": 5.63, "growth_for_these_energies": {"chemical_potentials_from_elements_at_0_K_eV": {"B": 0.0, "O": 0.0}}, "unpaired_electrons": {"+5": 0, "+4": 1, "+3": 0, "+2": 1, "0": 1, "-1": 0, "-2": 1, "-3": 0}, "capture_of_a_carrier": {"charge_before": 4, "captures": "electron", "zero_phonon_line_eV": 2.84, "relaxation_energy_eV": 1.44, "mean_phonon_energy_meV": null, "huang_rhys_factor": null, "classical_barrier_to_nonradiative_capture_eV": null, "emission_peak_if_radiative_eV": 1.4, "emission_width_at_300_K_eV": null}}, "bader_charges": {"method": "Bader's partition of r²SCAN's density in our DFT code, on VASP's structures and spins, in units of e. They are usually much smaller than formal charges. For these runs in our DFT code, VASP's structures were stretched evenly by 0.67% in length, to its own lattice for this crystal.", "by_the_cell's_charge": {"+5": {"guest": 2.4, "atom_that_it_replaces": -1.44, "nearest_neighbours": [{"element": "O", "count": 4, "mean_charge": -1.55, "in_the_perfect_crystal": -1.44}]}, "+4": {"guest": 2.4, "atom_that_it_replaces": -1.44, "nearest_neighbours": [{"element": "O", "count": 4, "mean_charge": -1.55, "in_the_perfect_crystal": -1.44}]}, "+3": {"guest": 1.01, "atom_that_it_replaces": -1.44, "nearest_neighbours": [{"element": "O", "count": 2, "mean_charge": -1.58, "in_the_perfect_crystal": -1.44}]}, "+2": {"guest": 0.98, "atom_that_it_replaces": -1.44, "nearest_neighbours": [{"element": "O", "count": 2, "mean_charge": -1.59, "in_the_perfect_crystal": -1.44}]}, "0": {"guest": -0.7, "atom_that_it_replaces": -1.44, "nearest_neighbours": [{"element": "O", "count": 1, "mean_charge": -1.6, "in_the_perfect_crystal": -1.44}]}, "−1": {"guest": -1.18, "atom_that_it_replaces": -1.44, "nearest_neighbours": [{"element": "O", "count": 1, "mean_charge": -1.54, "in_the_perfect_crystal": -1.44}]}, "−2": {"guest": -1.84, "atom_that_it_replaces": -1.44, "nearest_neighbours": [{"element": "Dy", "count": 4, "mean_charge": 1.95, "in_the_perfect_crystal": 2.16}]}, "−3": {"guest": -2.15, "atom_that_it_replaces": -1.44, "nearest_neighbours": [{"element": "Dy", "count": 4, "mean_charge": 1.89, "in_the_perfect_crystal": 2.16}]}}}, "second_code": {"method": "Our DFT code repeated the stable states in r²SCAN as single points on VASP's structures and spins, with its own PAW files and its own energies of the elements. It then searched each for a lower electronic state, with the spin free and the atoms held. The structures, the band edges, any change in a larger supercell and any hydrogen-like estimate are taken from the first calculation, so those aren't checked. For these runs in our DFT code, VASP's structures were stretched evenly by 0.67% in length, to its own lattice for this crystal.", "levels_above_valence_band": {"(+5/+4)": {"VASP_eV": 2.46, "dft_eV": 2.47, "difference_as_percent_of_the_gap": 0.1}, "(+4/+3)": {"VASP_eV": 2.61, "dft_eV": 2.64, "difference_as_percent_of_the_gap": 0.4}, "(+3/+2)": {"VASP_eV": 3.5, "dft_eV": 3.46, "difference_as_percent_of_the_gap": -0.8}, "(+2/0)": {"VASP_eV": 4.11, "dft_eV": 4.1, "difference_as_percent_of_the_gap": -0.1}, "(0/−1)": {"VASP_eV": 4.41, "dft_eV": 4.34, "difference_as_percent_of_the_gap": -1.1}, "(−1/−2)": {"VASP_eV": 5.23, "dft_eV": 5.12, "difference_as_percent_of_the_gap": -2.0}, "(−2/−3)": {"VASP_eV": 5.36, "dft_eV": 5.24, "difference_as_percent_of_the_gap": -2.2}}, "formation_energy_from_the_elements_in_mid_gap": {"VASP_eV": 5.9, "dft_eV": 5.63, "difference_as_percent": -4.6}, "search_by_charge": {"+5": "It found no state more than 0.05 eV lower.", "+4": "It found no state more than 0.05 eV lower.", "+3": "It found no state more than 0.05 eV lower.", "+2": "It found no state more than 0.05 eV lower.", "0": "It found no state more than 0.05 eV lower.", "−1": "It found no state more than 0.05 eV lower.", "−2": "It found no state more than 0.05 eV lower.", "−3": "It found no state more than 0.05 eV lower."}}, "g0w0": {"method": "Our DFT code ran G₀W₀ from r²SCAN, without spin–orbit coupling, on the host's own cell, with a k-mesh of 2×2×2, and on the defect's closed shells, with the supercell's 80 sites and one k-point. A closed shell's quasiparticle gives the level with the atoms held, and our own code corrects that for the cell's size, taking its charge as a point. VASP's energy of the relaxation that follows is added where an electron leaves, and subtracted where one arrives. A level that takes several electrons at once is the mean of its steps. These levels weren't converged in the cell's size or checked against measurements, and a d or f level can depend strongly on the functional from which G₀W₀ starts.", "host's_gap_eV": 5.9, "levels": {"(+5/+4)": {"r²SCAN's_level_as_percent_of_HSE06's_gap": 45, "G₀W₀'s_level_above_its_valence_band_eV": 2.71, "as_percent_of_its_gap": 46, "steps": [{"from_charge": 5, "to_charge": 4, "G₀W₀'s_level_with_the_atoms_held_eV": 3.73, "r²SCAN's_relaxation_energy_eV": 0.91, "change_in_a_larger_supercell_eV": -0.11}]}, "(+4/+3)": {"r²SCAN's_level_as_percent_of_HSE06's_gap": 48, "G₀W₀'s_level_above_its_valence_band_eV": 2.69, "as_percent_of_its_gap": 46, "steps": [{"from_charge": 3, "to_charge": 4, "G₀W₀'s_level_with_the_atoms_held_eV": 0.43, "r²SCAN's_relaxation_energy_eV": 2.3, "change_in_a_larger_supercell_eV": -0.04}]}, "(+3/+2)": {"r²SCAN's_level_as_percent_of_HSE06's_gap": 64, "G₀W₀'s_level_above_its_valence_band_eV": 3.74, "as_percent_of_its_gap": 63, "steps": [{"from_charge": 3, "to_charge": 2, "G₀W₀'s_level_with_the_atoms_held_eV": 4.58, "r²SCAN's_relaxation_energy_eV": 0.83, "change_in_a_larger_supercell_eV": -0.01}]}, "(0/−1)": {"r²SCAN's_level_as_percent_of_HSE06's_gap": 81, "G₀W₀'s_level_above_its_valence_band_eV": 4.56, "as_percent_of_its_gap": 77, "steps": [{"from_charge": -1, "to_charge": 0, "G₀W₀'s_level_with_the_atoms_held_eV": 3.79, "r²SCAN's_relaxation_energy_eV": 0.74, "change_in_a_larger_supercell_eV": 0.03}]}, "(−1/−2)": {"r²SCAN's_level_as_percent_of_HSE06's_gap": 96, "G₀W₀'s_level_above_its_valence_band_eV": 5.56, "as_percent_of_its_gap": 94, "steps": [{"from_charge": -1, "to_charge": -2, "G₀W₀'s_level_with_the_atoms_held_eV": 6.52, "r²SCAN's_relaxation_energy_eV": 0.98, "change_in_a_larger_supercell_eV": 0.02}]}, "(−2/−3)": {"r²SCAN's_level_as_percent_of_HSE06's_gap": 98, "G₀W₀'s_level_above_its_valence_band_eV": 5.56, "as_percent_of_its_gap": 94, "steps": [{"from_charge": -3, "to_charge": -2, "G₀W₀'s_level_with_the_atoms_held_eV": 4.8, "r²SCAN's_relaxation_energy_eV": 0.71, "change_in_a_larger_supercell_eV": 0.05}]}}}}, "HSE06": {"method": {"name": "HSE06 supercell at one k-point, with the atoms relaxed from where r²SCAN left them after a search in PBEsol, and corrected for its size, with r²SCAN's changes of energy in a larger supercell of 160 atoms", "program": "Our DFT code, after the semilocal runs in VASP 6.6.1, with our own scripts for the search, the relaxations and the size correction", "known_error": "As it's run here, against 18 measured levels of s and p elements on a site (13 in Si or Ge), this method was 0.08 eV off on average, or 9% of the gap (36% at worst), and mostly too high, where guessing mid-gap is 32% off. That passed our mark. The tests of the method as it's run here weren't blind: the calculation, and our rules for which values count, were refined after results on those cases had been seen, though nothing was fitted to them."}, "values": {"host_band_gap_eV": 5.46, "stable_charges": [5, 4, 3, 2, 0, -1, -3], "further_charges_may_be_stable": true, "transition_levels": [{"charges": "+5/+4", "above_valence_band_eV": 2.4, "below_conduction_band_eV": 3.06}, {"charges": "+4/+3", "above_valence_band_eV": 2.74, "below_conduction_band_eV": 2.73}, {"charges": "+3/+2", "above_valence_band_eV": 3.45, "below_conduction_band_eV": 2.01}, {"charges": "+2/0", "above_valence_band_eV": 4.17, "below_conduction_band_eV": 1.29}, {"charges": "0/-1", "above_valence_band_eV": 4.33, "below_conduction_band_eV": 1.14}, {"charges": "-1/-3", "above_valence_band_eV": 5.38, "below_conduction_band_eV": 0.08}], "capture_of_a_carrier": {"charge_before": 3, "captures": "hole", "zero_phonon_line_eV": 2.74, "relaxation_energy_eV": 2.7, "mean_phonon_energy_meV": null, "huang_rhys_factor": null, "classical_barrier_to_nonradiative_capture_eV": null, "emission_peak_if_radiative_eV": null, "emission_width_at_300_K_eV": null}}}, "DD-RSH-CAM": {"method": {"name": "DD-RSH-CAM supercell at one k-point, with the atoms relaxed from where r²SCAN left them after a search in PBEsol, and corrected for its size, with r²SCAN's changes of energy in a larger supercell of 160 atoms", "program": "Our DFT code, after the semilocal runs in VASP 6.6.1, with our own scripts for the search, the relaxations and the size correction", "known_error": "As it's run here, against 16 measured levels of s and p elements on a site (13 in Si or Ge), this method was 0.10 eV off on average, or 10% of the gap (42% at worst), and mostly too high, where guessing mid-gap is 31% off. That passed our mark. It gave no value for 2 more. The tests of the method as it's run here weren't blind: the calculation, and our rules for which values count, were refined after results on those cases had been seen, though nothing was fitted to them."}, "values": {"host_band_gap_eV": 6.73, "stable_charges": [5, 4, 3, 2, 1, 0, -1, -3], "further_charges_may_be_stable": true, "transition_levels": [{"charges": "+5/+4", "above_valence_band_eV": 3.25, "below_conduction_band_eV": 3.47}, {"charges": "+4/+3", "above_valence_band_eV": 3.9, "below_conduction_band_eV": 2.83}, {"charges": "+3/+2", "above_valence_band_eV": 4.36, "below_conduction_band_eV": 2.36}, {"charges": "+2/+1", "above_valence_band_eV": 5.19, "below_conduction_band_eV": 1.54}, {"charges": "+1/0", "above_valence_band_eV": 5.24, "below_conduction_band_eV": 1.48}, {"charges": "0/-1", "above_valence_band_eV": 5.34, "below_conduction_band_eV": 1.39}, {"charges": "-1/-3", "above_valence_band_eV": 6.38, "below_conduction_band_eV": 0.35}], "capture_of_a_carrier": {"charge_before": 5, "captures": "electron", "zero_phonon_line_eV": 3.47, "relaxation_energy_eV": 1.02, "mean_phonon_energy_meV": 47, "huang_rhys_factor": 21.7, "classical_barrier_to_nonradiative_capture_eV": 1.48, "emission_peak_if_radiative_eV": 2.46, "emission_width_at_300_K_eV": 0.61}}}}, "agreement": "The functionals r²SCAN, HSE06 and DD-RSH-CAM agree that this defect can turn positive (a donor level) or negative (an acceptor level), but not on its charges: in r²SCAN it is stable at a charge of +5, +4, +3, +2, 0, −1, −2 and −3; in HSE06 at +5, +4, +3, +2, 0, −1 and −3; in DD-RSH-CAM at +5, +4, +3, +2, +1, 0, −1 and −3. A level counts here however deep it is, and needn't dope the crystal. Further charges may be stable in each. Of the levels that can be compared, (+4/+3) differs most: r²SCAN, HSE06 and DD-RSH-CAM put it 48%, 50% and 58% of the way up their gaps, and differ by 10% of the gap. These results aren't independent: the hybrids start from r²SCAN's structures and spins, or from each other's, and try no other charge, and r²SCAN takes HSE06's band edges. At a charge of +1 their spins differ, with a net moment of 2 μB in r²SCAN, 0 μB in HSE06 and 0 μB in DD-RSH-CAM.", "formation_energy_from_the_elements_in_mid_gap": {"about": "The guest comes from its element at 0 K, and any atom that it replaces returns to its own, so no compound limits their chemical potentials. The Fermi level is in the middle of HSE06's gap, and each method has its own lowest charge there. The elements have r²SCAN's structures and magnetic orders in each method, but for weak moments and moves worth under 0.05 eV, and any change that r²SCAN found in a larger supercell is added in each. Unless it's noted otherwise, the r²SCAN and rev-vdW-DF2 values are VASP's, shifted by our DFT code's difference from it on single points in r²SCAN. The HSE06 value comes from the same code and supercells as its levels, with no dispersion forces. The rev-vdW-DF2 value comes from single points in VASP on r²SCAN's structures and spins, at each charge within 0.5 eV of the lowest in r²SCAN. HSE06's and rev-vdW-DF2's formation energies haven't been checked against measurements. The shift of VASP's values is 0.27 eV downwards.", "r²SCAN": {"program": "VASP, shifted towards our DFT code", "charge": 3, "energy_eV": 5.63}, "HSE06": {"no_value": "It isn't settled in this method."}, "rev-vdW-DF2": {"program": "VASP, shifted towards our DFT code", "charge": 3, "energy_eV": 5.8}, "agreement": {"on_the_sign": "they agree", "spread_eV": 0.17, "spread_as_percent_of_the_mean_size": 3}}, "explaining_quantities": {"about": "These are for the first supercell, and the charges that came out stable, except those whose energy is only an estimate. Each functional relaxes from the last one's structure, and stops once it's predicted to gain under 8 meV more (16 in r²SCAN, after its first step), so distances may be a few hundredths of an Å off its own minimum, or still the last one's. One k-point can split bonds that should be equal, by as much as 6% for a soft centre in a narrow gap, and so a splitting of that size doesn't show a real distortion. A guest's move off its site may be false too. Orbitals are Kohn–Sham ones at the supercell's one k-point, which misses the band edges, and count from that functional's own valence-band top with no correction for the cell's charge, so they aren't transition levels. The nearest atoms needn't all be bonded.", "host_band_edges_on_r²SCAN's_structure_with_the_mean_potentials_aligned": {"r²SCAN": {"valence_band_top_eV": 0.0, "conduction_band_bottom_eV": 4.52}, "HSE06": {"valence_band_top_eV": -0.75, "conduction_band_bottom_eV": 4.7}}, "host_static_permittivity_in_r²SCAN_principal_values": [12.7, 12.7, 12.7], "r²SCAN": {"moments_and_shares": "within VASP's atomic spheres", "nearest_atoms_of_the_replaced_atom_Å": {"Dy": [2.25, 2.26, 2.28, 2.34]}, "by_charge": {"+5": {"nearest_atoms_Å": {"O": [1.49, 1.5, 1.5, 1.52]}, "guest_off_its_site_Å": 2.68, "largest_move_of_a_host_atom_Å": 0.88, "the_cell's_moment_μB": 0, "highest_filled_orbital": {"eV": -0.14, "percent_on_the_guest": 0}, "lowest_empty_orbital": {"eV": 3.49, "percent_on_the_guest": 0}}, "+4": {"nearest_atoms_Å": {"O": [1.49, 1.5, 1.51, 1.52]}, "guest_off_its_site_Å": 2.77, "largest_move_of_a_host_atom_Å": 0.92, "the_cell's_moment_μB": 1, "moment_on_the_guest_μB": 0.0, "highest_filled_orbital": {"eV": 2.49, "percent_on_the_guest": 0}, "lowest_empty_orbital": {"eV": 3.76, "percent_on_the_guest": 0}}, "+3": {"no_atom_moved_in_this_functional": true, "nearest_atoms_Å": {"O": [1.39, 1.4], "Dy": [2.62, 2.66]}, "guest_off_its_site_Å": 2.25, "largest_move_of_a_host_atom_Å": 0.43, "the_cell's_moment_μB": 0, "highest_filled_orbital": {"eV": 1.02, "percent_on_the_guest": 28}, "lowest_empty_orbital": {"eV": 3.87, "percent_on_the_guest": 4}}, "+2": {"nearest_atoms_Å": {"O": [1.4, 1.41], "Dy": [2.61, 2.66]}, "guest_off_its_site_Å": 2.33, "largest_move_of_a_host_atom_Å": 0.39, "the_cell's_moment_μB": 1, "moment_on_the_guest_μB": 0.03, "highest_filled_orbital": {"eV": 2.97, "percent_on_the_guest": 6}, "lowest_empty_orbital": {"eV": 4.23, "percent_on_the_guest": 4}}, "0": {"no_atom_moved_in_this_functional": true, "nearest_atoms_Å": {"O": [1.48], "Dy": [2.49, 2.69, 2.73]}, "guest_off_its_site_Å": 1.68, "largest_move_of_a_host_atom_Å": 0.29, "the_cell's_moment_μB": 1, "moment_on_the_guest_μB": 0.23, "highest_filled_orbital": {"eV": 3.05, "percent_on_the_guest": 24}, "lowest_empty_orbital": {"eV": 4.0, "percent_on_the_guest": 19}}, "-1": {"no_atom_moved_in_this_functional": true, "nearest_atoms_Å": {"O": [1.6], "Dy": [2.43, 2.62, 2.65]}, "guest_off_its_site_Å": 1.66, "largest_move_of_a_host_atom_Å": 0.31, "the_cell's_moment_μB": 0, "highest_filled_orbital": {"eV": 3.17, "percent_on_the_guest": 24}, "lowest_empty_orbital": {"eV": 4.86, "percent_on_the_guest": 2}}, "-2": {"nearest_atoms_Å": {"Dy": [2.29, 2.33, 2.35, 2.53]}, "guest_off_its_site_Å": 0.34, "largest_move_of_a_host_atom_Å": 0.25, "the_cell's_moment_μB": 1, "moment_on_the_guest_μB": 0.3, "highest_filled_orbital": {"eV": 3.34, "percent_on_the_guest": 26}, "lowest_empty_orbital": {"eV": 4.33, "percent_on_the_guest": 21}}, "-3": {"nearest_atoms_Å": {"Dy": [2.28, 2.3, 2.3, 2.55]}, "guest_off_its_site_Å": 0.43, "largest_move_of_a_host_atom_Å": 0.3, "the_cell's_moment_μB": 0, "highest_filled_orbital": {"eV": 3.61, "percent_on_the_guest": 24}, "lowest_empty_orbital": {"eV": 4.99, "percent_on_the_guest": 1}}}}, "HSE06": {"moments_and_shares": "Hirshfeld's and Voronoi's, in our DFT code", "nearest_atoms_of_the_replaced_atom_Å": {"Dy": [2.25, 2.26, 2.28, 2.34]}, "by_charge": {"+5": {"nearest_atoms_Å": {"O": [1.48, 1.5, 1.5, 1.51]}, "guest_off_its_site_Å": 2.67, "largest_move_of_a_host_atom_Å": 0.88, "the_cell's_moment_μB": 0, "highest_filled_orbital": {"eV": -0.14, "percent_on_the_guest": 0}, "lowest_empty_orbital": {"eV": 4.53, "percent_on_the_guest": 0}}, "+4": {"nearest_atoms_Å": {"O": [1.49, 1.5, 1.5, 1.51]}, "guest_off_its_site_Å": 2.78, "largest_move_of_a_host_atom_Å": 0.93, "the_cell's_moment_μB": 1, "moment_on_the_guest_μB": 0.01, "highest_filled_orbital": {"eV": 2.96, "percent_on_the_guest": 0}, "lowest_empty_orbital": {"eV": 4.72, "percent_on_the_guest": 0}}, "+3": {"nearest_atoms_Å": {"O": [1.39, 1.4], "Dy": [2.61, 2.64]}, "guest_off_its_site_Å": 2.25, "largest_move_of_a_host_atom_Å": 0.42, "the_cell's_moment_μB": 0, "highest_filled_orbital": {"eV": 1.21, "percent_on_the_guest": 45}, "lowest_empty_orbital": {"eV": 4.78, "percent_on_the_guest": 5}}, "+2": {"nearest_atoms_Å": {"O": [1.4, 1.4], "Dy": [2.6, 2.65]}, "guest_off_its_site_Å": 2.33, "largest_move_of_a_host_atom_Å": 0.39, "the_cell's_moment_μB": 1, "moment_on_the_guest_μB": 0.03, "highest_filled_orbital": {"eV": 3.47, "percent_on_the_guest": 7}, "lowest_empty_orbital": {"eV": 5.2, "percent_on_the_guest": 4}}, "0": {"nearest_atoms_Å": {"O": [1.48], "Dy": [2.48, 2.67, 2.73]}, "guest_off_its_site_Å": 1.67, "largest_move_of_a_host_atom_Å": 0.3, "the_cell's_moment_μB": 1, "moment_on_the_guest_μB": 0.36, "highest_filled_orbital": {"eV": 3.4, "percent_on_the_guest": 40}, "lowest_empty_orbital": {"eV": 4.9, "percent_on_the_guest": 36}}, "-1": {"nearest_atoms_Å": {"O": [1.59], "Dy": [2.41, 2.63, 2.64]}, "guest_off_its_site_Å": 1.65, "largest_move_of_a_host_atom_Å": 0.33, "the_cell's_moment_μB": 0, "highest_filled_orbital": {"eV": 3.54, "percent_on_the_guest": 44}, "lowest_empty_orbital": {"eV": 5.78, "percent_on_the_guest": 10}}, "-3": {"nearest_atoms_Å": {"Dy": [2.28, 2.3, 2.31, 2.57]}, "guest_off_its_site_Å": 0.44, "largest_move_of_a_host_atom_Å": 0.32, "the_cell's_moment_μB": 0, "highest_filled_orbital": {"eV": 4.11, "percent_on_the_guest": 47}, "lowest_empty_orbital": {"eV": 5.95, "percent_on_the_guest": 1}}}}, "DD-RSH-CAM": {"moments_and_shares": "Hirshfeld's and Voronoi's, in our DFT code", "nearest_atoms_of_the_replaced_atom_Å": {"Dy": [2.25, 2.26, 2.28, 2.34]}, "by_charge": {"+5": {"nearest_atoms_Å": {"O": [1.47, 1.49, 1.49, 1.5]}, "guest_off_its_site_Å": 2.66, "largest_move_of_a_host_atom_Å": 0.89, "the_cell's_moment_μB": 0, "highest_filled_orbital": {"eV": -0.14, "percent_on_the_guest": 0}, "lowest_empty_orbital": {"eV": 5.8, "percent_on_the_guest": 0}}, "+4": {"nearest_atoms_Å": {"O": [1.48, 1.49, 1.49, 1.5]}, "guest_off_its_site_Å": 2.77, "largest_move_of_a_host_atom_Å": 0.93, "the_cell's_moment_μB": 1, "moment_on_the_guest_μB": 0.01, "highest_filled_orbital": {"eV": 3.41, "percent_on_the_guest": 0}, "lowest_empty_orbital": {"eV": 5.98, "percent_on_the_guest": 0}}, "+3": {"nearest_atoms_Å": {"O": [1.39, 1.4], "Dy": [2.62, 2.65]}, "guest_off_its_site_Å": 2.25, "largest_move_of_a_host_atom_Å": 0.43, "the_cell's_moment_μB": 0, "highest_filled_orbital": {"eV": 1.6, "percent_on_the_guest": 48}, "lowest_empty_orbital": {"eV": 6.14, "percent_on_the_guest": 5}}, "+2": {"nearest_atoms_Å": {"O": [1.39, 1.4], "Dy": [2.61, 2.65]}, "guest_off_its_site_Å": 2.33, "largest_move_of_a_host_atom_Å": 0.39, "the_cell's_moment_μB": 1, "moment_on_the_guest_μB": 0.03, "highest_filled_orbital": {"eV": 3.99, "percent_on_the_guest": 7}, "lowest_empty_orbital": {"eV": 6.53, "percent_on_the_guest": 4}}, "+1": {"nearest_atoms_Å": {"O": [1.4, 1.41], "Dy": [2.62, 2.66]}, "guest_off_its_site_Å": 2.38, "largest_move_of_a_host_atom_Å": 0.38, "the_cell's_moment_μB": 0, "highest_filled_orbital": {"eV": 4.69, "percent_on_the_guest": 4}, "lowest_empty_orbital": {"eV": 6.91, "percent_on_the_guest": 29}}, "0": {"nearest_atoms_Å": {"O": [1.48], "Dy": [2.49, 2.68, 2.74]}, "guest_off_its_site_Å": 1.67, "largest_move_of_a_host_atom_Å": 0.3, "the_cell's_moment_μB": 1, "moment_on_the_guest_μB": 0.37, "highest_filled_orbital": {"eV": 3.93, "percent_on_the_guest": 41}, "lowest_empty_orbital": {"eV": 6.29, "percent_on_the_guest": 35}}, "-1": {"nearest_atoms_Å": {"O": [1.59], "Dy": [2.42, 2.63, 2.65]}, "guest_off_its_site_Å": 1.65, "largest_move_of_a_host_atom_Å": 0.33, "the_cell's_moment_μB": 0, "highest_filled_orbital": {"eV": 4.07, "percent_on_the_guest": 45}, "lowest_empty_orbital": {"eV": 7.14, "percent_on_the_guest": 8}}, "-3": {"nearest_atoms_Å": {"Dy": [2.29, 2.31, 2.32, 2.59]}, "guest_off_its_site_Å": 0.46, "largest_move_of_a_host_atom_Å": 0.32, "the_cell's_moment_μB": 0, "highest_filled_orbital": {"eV": 4.61, "percent_on_the_guest": 48}, "lowest_empty_orbital": {"eV": 7.26, "percent_on_the_guest": 1}}}}}, "structure": {"host": {"relaxed_in": "r²SCAN", "relaxed_by": "VASP 6.6.1", "cell": {"a": 10.599}, "sites": [["Dy", "8a", 0, 0, 0], ["Dy", "24d", 0.2823, 0, 0.25], ["O", "48e", 0.0986, 0.1412, 0.6295]], "starting_structure": "a calculated one from the Materials Project"}, "defect_in_r²SCAN": {"supercell_vectors_Å": [[0.0, 0.0, -10.599], [0.0, 10.599, 0.0], [10.599, 0.0, 0.0]], "the_16_nearest_atoms_from_the_guest_by_charge_Å": {"+5": [["O", 0.91, -0.85, -0.82], ["O", -0.9, -0.86, 0.84], ["O", -0.84, 0.88, -0.89], ["O", 0.81, 0.89, 0.93], ["Dy", 0.37, 2.78, -0.29], ["Dy", -0.16, 0.16, 2.83], ["Dy", -2.83, 0.14, -0.12], ["Dy", 0.09, -2.85, -0.05], ["Dy", 2.87, 0.29, -0.13], ["Dy", 0.46, 0.3, -2.84], ["O", 1.78, 1.8, -1.54], ["O", -1.21, -0.69, -3.85], ["O", -1.52, -3.57, -1.42], ["O", -3.68, -1.26, -1.42], ["O", 1.43, -0.77, 3.81], ["O", 3.78, -1.19, 1.28]], "+4": [["O", 0.92, -0.84, -0.83], ["O", -0.92, -0.84, 0.84], ["O", -0.84, 0.86, -0.91], ["O", 0.83, 0.86, 0.93], ["Dy", 0.05, -2.79, -0.03], ["Dy", 0.2, 2.81, -0.15], ["Dy", -2.82, 0.3, -0.02], ["Dy", -0.27, 0.31, 2.82], ["Dy", 2.83, 0.39, -0.11], ["Dy", 0.43, 0.38, -2.81], ["O", 1.7, 1.9, -1.48], ["O", -1.24, -0.61, -3.83], ["O", -1.57, -3.5, -1.4], ["O", 1.35, -0.65, 3.8], ["O", -3.69, -1.13, -1.37], ["O", 1.67, -3.5, 1.34]], "+3": [["O", -0.6, 0.48, 1.16], ["O", -0.62, -1.13, -0.56], ["Dy", 0.69, -0.43, -2.49], ["Dy", 0.66, 2.48, 0.72], ["Dy", -2.62, -0.36, 0.37], ["O", 2.13, -1.7, -1.26], ["O", 1.69, -1.85, 1.66], ["O", 2.12, 1.06, 1.88], ["Dy", 2.98, -0.41, 0.4], ["Dy", 0.71, -3.07, 0.05], ["Dy", 0.71, -0.36, 3.07], ["O", -0.34, 3.48, -0.94], ["O", -0.83, 0.99, -3.38], ["O", -3.26, 1.03, -1.26], ["Dy", -2.0, 2.62, -2.3], ["O", -0.83, 3.51, 1.92]], "+2": [["O", -0.63, 0.52, 1.14], ["O", -0.64, -1.11, -0.58], ["Dy", 0.73, -0.3, -2.49], ["Dy", 0.75, 2.48, 0.57], ["Dy", -2.63, -0.31, 0.31], ["O", 1.71, -1.78, 1.59], ["Dy", 2.98, -0.28, 0.29], ["O", 2.15, -1.64, -1.33], ["O", 2.13, 1.12, 1.86], ["Dy", 0.74, -3.01, -0.01], ["Dy", 0.73, -0.31, 3.01], ["O", -3.19, 1.08, -1.33], ["O", -0.8, 1.07, -3.44], ["O", -0.37, 3.54, -1.01], ["O", -0.78, 3.56, 1.83], ["Dy", -1.98, 2.69, -2.37]], "0": [["O", -0.88, 1.0, 0.66], ["Dy", 0.03, 0.0, 2.49], ["Dy", -0.12, -2.56, -0.81], ["Dy", 0.14, 2.6, -0.83], ["Dy", -2.59, 0.27, -0.83], ["Dy", 2.62, -0.25, -0.81], ["O", 1.7, 1.36, -1.99], ["O", -1.69, -1.36, -2.01], ["Dy", 0.02, -0.01, -3.01], ["O", 1.39, -1.65, -2.23], ["O", -1.34, 1.64, -2.27], ["O", -1.37, -1.65, 3.09], ["O", 1.42, 1.65, 3.1], ["Dy", -2.27, 2.64, 1.87], ["O", 1.56, -1.31, 3.45], ["O", -3.8, -1.29, 0.26]], "-1": [["O", -0.96, 1.09, 0.66], ["Dy", -0.01, 0.0, 2.43], ["Dy", 0.16, 2.5, -0.79], ["Dy", -0.17, -2.52, -0.82], ["Dy", -2.54, 0.25, -0.79], ["Dy", 2.55, -0.21, -0.81], ["O", -1.7, -1.35, -2.06], ["O", 1.71, 1.35, -2.06], ["Dy", 0.0, 0.0, -3.04], ["O", 1.36, -1.64, -2.25], ["O", -1.35, 1.64, -2.29], ["O", 1.39, 1.66, 3.09], ["O", -1.4, -1.65, 3.09], ["Dy", -2.28, 2.64, 1.83], ["O", 1.52, -1.3, 3.42], ["O", -1.54, 1.3, 3.5]], "-2": [["Dy", -0.98, 0.95, 1.83], ["Dy", 1.81, 0.59, -1.33], ["Dy", -0.9, -1.76, -1.27], ["Dy", 1.35, -1.69, 1.32], ["O", 0.48, -0.75, -2.87], ["O", -2.12, 2.16, 0.25], ["O", 0.55, -0.38, 3.05], ["O", 3.1, -0.77, 0.24], ["O", 0.58, -3.19, -0.21], ["O", 0.65, 2.18, -2.42], ["O", -2.47, -0.43, -2.38], ["O", -2.35, -0.74, 2.64], ["Dy", -0.82, 3.35, -1.13], ["O", 2.96, 2.15, -0.23], ["O", -2.3, -2.88, 0.23], ["O", 0.45, 2.56, 2.65]], "-3": [["Dy", 1.8, 0.54, -1.29], ["Dy", -0.93, 0.87, 1.91], ["Dy", -0.85, -1.76, -1.21], ["Dy", 1.34, -1.69, 1.35], ["O", -2.09, 2.11, 0.36], ["O", 0.52, -0.84, -2.91], ["O", 0.59, -0.44, 3.16], ["O", 3.13, -0.84, 0.3], ["O", 0.72, 2.15, -2.38], ["O", 0.61, -3.23, -0.16], ["O", -2.49, -0.51, -2.34], ["Dy", -0.75, 3.22, -1.03], ["Dy", -0.86, 0.78, -3.44], ["O", -2.31, -0.81, 2.72], ["O", 3.02, 2.09, -0.17], ["O", -2.28, -2.94, 0.29]]}}}, "notes": {"on all the methods": ["Charges from +5 to −3 were calculated, in a supercell of 80 atoms whose images lie 10.6 Å apart. There, at one mean-value k-point, away from Γ, VASP relaxed 201 defect structures with PBEsol, and then, with r²SCAN, the best at each charge that the defect held. A relaxation stops, often at its first step in the second functional, once it is predicted to gain under 4 meV more in the first or 8 meV in the second (16 after its first step), and that gain is counted. One that runs out of steps may have up to 50 meV left. The size correction (after Kumagai and Oba) uses a static permittivity of 12.7. Of the structures in PBEsol, 100 began from random distortions, at charges of +5, +4, +3, +2, +1, 0, −1, −2 and −3. Where PBEsol left other forms near the best there, the lowest few were relaxed in r²SCAN too. Last, 14 in PBEsol began from the best structure of a nearby charge. That stage, with its finds carried to nearby charges, lowered the first supercell's own state by 0.11 eV at +1. Since the first supercell's size can decide between close structures, one more of them, at a charge of +5, was relaxed in r²SCAN in a larger one too. No clearly lower state came of that.", "Only the nearest neighbours are listed, so longer bonds may be left out.", "Every value leaves out spin–orbit coupling, which in r²SCAN narrows the host's gap by 0.02 eV (0%).", "The host was relaxed with its symmetry kept. On a coarser k-mesh that both codes took, VASP's gap with the supercell's PAW files differs from our DFT code's in HSE06 by +0.041 eV (+0.7%), and in DD-RSH-CAM by +0.044 eV (+0.7%). The conduction-band bottom is set by our DFT code's gap, so depths below it from VASP's cells would change by as much against VASP's own.", "DD-RSH-CAM's share of exact exchange comes from the electronic permittivity in r²SCAN, and wasn't made self-consistent. Fitted to the screening in the random-phase approximation on r²SCAN's bands, its inverse range is 1.41 Å⁻¹.", "The search can still miss a lower structure. In 91 settled defects of a random sample, twelve further random starting structures at each charge that they held lowered the least energy at some Fermi level by over 0.1 eV in 11, in r²SCAN's first supercell. The median of those falls was 0.4 eV (17% of the gap), and the largest 1.9 eV. Counting unstable charges too, 27 of 424 states fell by over 0.1 eV. This record's values include no such further random structures.", "Our DFT code ran the hybrids, and any G₀W₀, on VASP's lattice, where its own r²SCAN has this crystal under a pressure of 3.3 GPa. ", "At a charge of +1, the stage with random starts replaced the search's earlier state, for a gain of under 0.5 eV. That earlier state didn't go on to any larger supercell or hybrid, where it could be the lower. ", "To scale any error here, 0.1 eV is 1.8% of this crystal's gap in HSE06. The tests and other runs of ours that the methods' notes cite mostly used earlier builds of the programs."], "on r²SCAN": ["Aligned by the mean electrostatic potential, HSE06's valence-band top lies 0.75 eV below r²SCAN's, and its conduction-band bottom 0.18 eV above r²SCAN's, whose gap is 4.52 eV with the supercell's settings. The 4f electrons of Dy are held in the core, so any band edge, level or trapping that they would bring is left out. Unless it is said below, a deep level stays put while those edges move, so its depth changes by that edge's shift.", "With r²SCAN, VASP also relaxed the states that are stable or nearly so in a larger supercell, of 160 atoms whose images lie 15.0 Å apart, and corrected them likewise. That changed their energies by +0.22 eV at +5, +0.11 eV at +4, +0.07 eV at +3, +0.06 eV at +2, −0.02 eV at +1, −0.04 eV at 0, −0.01 eV at −1, +0.01 eV at −2 and +0.07 eV at −3. The results include those changes, while the structures and the relaxation that follows a capture are the first cell's. Any other charge takes the change of the nearest one that was repeated. Counting from the valence-band top, the first cell alone gave (+5/+4) at 2.57 eV; (+4/+3) at 2.65 eV; (+3/+2) at 3.51 eV; (+2/0) at 4.16 eV; (0/−1) at 4.38 eV; (−1/−2) at 5.21 eV; (−2/−3) at 5.31 eV. A still larger cell might move (+5/+4) by up to as much again, either way.", "The level (+2/0) takes more than one electron at once, but there the charge +1 lies 0.05 eV higher, so near that a negative U isn't shown.", "At a charge of −3, it has 4 Dy at 2.28 to 2.55 Å, where O had 4 Dy at 2.25 to 2.34 Å, and lies 0.4 Å off the site. At a charge of −2, with one unpaired electron and 55% of the atoms' spin on one B and one Dy, it has 4 Dy at 2.29 to 2.53 Å, where O had 4 Dy at 2.25 to 2.34 Å, and lies 0.3 Å off the site. At a charge of −1, it has 1 O at 1.60 Å and 1 Dy at 2.43 Å, where O had 4 Dy at 2.25 to 2.34 Å (of which 3 Dy are now 2.65 to 4.05 Å away), and lies 1.7 Å off the site. At a charge of 0, with one unpaired electron and 34% of the atoms' spin on one B, it has 1 O at 1.48 Å, where O had 4 Dy at 2.25 to 2.34 Å (of which 4 Dy are now 2.49 to 4.09 Å away), and lies 1.7 Å off the site. At a charge of +2, with one unpaired electron and 57% of the atoms' spin on two Dy, it has 2 O at 1.41 Å, where O had 4 Dy at 2.25 to 2.34 Å (of which 4 Dy are now 2.61 to 4.71 Å away), and lies 2.3 Å off the site.", "At a charge of +4 the defect can capture an electron from the conduction-band bottom, which frees 2.84 eV. The atoms then rearrange, by 12.4 amu^½ Å in mass-weighted distance, and give 1.44 eV to phonons, so the emission peaks at 1.40 eV. Of that relaxation, 0.29 eV is the correction for the cell's size, mostly for the ions' polarisation beyond it. The motion and its forces are only those within the cell. An atom moves by 1.5 Å or more, even to the nearest copy of the final structure. Any error in HSE06's gap passes into these energies. So this capture's relaxation probably includes a step from one well to another, which one pair of parabolas doesn't describe, and no phonon energy, Huang–Rhys factor, barrier or width is given. In our tests of an earlier version of this method in GaN, emission peaks were 0.15 to 0.9 eV too low, or 4 to 26% of its gap.", "That near the conduction-band bottom, and at so high a charge, (−1/−2) and (−2/−3) may not lie in the gap at all, given the error of the correction for the cell's size. At a charge of +5 the correction for the cell's size is 3.3 eV. It takes the charge as a point, and hasn't been tested here at so high a charge, so what rests on that state is less sure than usual.", "The size correction reaches 3.3 eV in the first supercell, so the energy at a charge of +5 and +4 is less sure. The level (−2/−3) lies inside r²SCAN's own conduction band, and would leave the gap if it moved with that edge to HSE06's. The charges +4 and −2 are stable by 0.08 eV at most, which is within this method's error, so they may not all be stable. Its structure at a charge of +5, +4 and +3 isn't described here, and may differ by bonds that are broken or made. HSE06 often makes so wide a gap too narrow, by a few tenths of an eV or, in the widest, by over 2 eV, so levels may lie further from one edge or both than is given, and one just inside the true gap may be missed. The edges' error also passes into the formation energies of charged states, and of those with a shallow or localised carrier.", "The formation energies count from the elements at 0 K, and not from a real growth, since a compound that limits that is held out so that predictions can be checked on it. So they don't tell how readily the defect forms, and may be below zero.", "Between the charges +5 and +4 this B's Bader charge changes by only 0.01 e, so the carriers that make that difference probably lie mostly on the host's atoms.", "Between the charges +3 and +2 this B's Bader charge changes by only 0.03 e, so the carriers that make that difference probably lie mostly on the host's atoms.", "At a charge of +2 it has moved so far that it is really an interstitial beside a vacancy."], "on HSE06": ["Our DFT code then relaxed the perfect cell and ten of the defect's structures in HSE06, on the same lattice. The perfect cell's atoms hardly moved. The valence-band top and the gap of 5.46 eV are HSE06's by our DFT code for the crystal's own cell, whose atoms were relaxed likewise, but on a k-mesh and with its symmetry kept. That widened the gap by 0.01 eV. The 4f electrons of Dy are held in the core, so any band edge, level or trapping that they would bring is left out.", "At each structure's end our DFT code searched for a lower electronic state, with the net spin free. The atoms were held in that search, so it can miss a state that is lower only once they have moved. For the states that count it found none more than 0.03 eV lower.", "With r²SCAN, VASP also relaxed the states that are stable or nearly so in a larger supercell, of 160 atoms whose images lie 15.0 Å apart, and corrected them likewise. That changed their energies by +0.22 eV at +5, +0.11 eV at +4, +0.07 eV at +3, +0.06 eV at +2, −0.02 eV at +1, −0.04 eV at 0, −0.01 eV at −1, +0.01 eV at −2 and +0.07 eV at −3. HSE06 wasn't run in that cell, and its energies at those charges are given the same changes. A still larger cell might move a level by up to as much again, either way. Any other charge takes the change of the nearest one that was repeated.", "As the Fermi level rises through the gap, the defect's charge goes from +5 to +4, then +3, then +2, then 0, then −1, then −3. (+5/+4) lies 2.40 eV above the valence-band top and 3.06 eV below the conduction-band bottom. (+4/+3) lies 2.74 eV above the valence-band top and 2.73 eV below the conduction-band bottom. (+3/+2) lies 3.45 eV above the valence-band top and 2.01 eV below the conduction-band bottom. (+2/0) lies 4.17 eV above the valence-band top and 1.29 eV below the conduction-band bottom. It takes more than one electron at once, but there the charge +1 lies 0.07 eV higher, so near that a negative U isn't shown. (0/−1) lies 4.33 eV above the valence-band top and 1.14 eV below the conduction-band bottom. (−1/−3) lies 5.38 eV above the valence-band top and 0.08 eV below the conduction-band bottom. It takes more than one electron at once, but there the charge −2 lies 0.10 eV higher, so near that a negative U isn't shown.", "Counting from the valence-band top, the study from r²SCAN's energies, in HSE06's gap of 5.45 eV on r²SCAN's structure, has (+5/+4) at 2.46 eV; (+4/+3) at 2.61 eV; (+3/+2) at 3.50 eV; (+2/0) at 4.11 eV; (0/−1) at 4.41 eV; (−1/−2) at 5.23 eV; (−2/−3) at 5.36 eV.", "At a charge of −3, it has 4 Dy at 2.28 to 2.57 Å, where O had 4 Dy at 2.25 to 2.34 Å, and lies 0.4 Å off the site. At a charge of −1, it has 1 O at 1.59 Å and 1 Dy at 2.41 Å, where O had 4 Dy at 2.25 to 2.34 Å (of which 3 Dy are now 2.64 to 4.03 Å away), and lies 1.6 Å off the site. At a charge of 0, with one unpaired electron and 35% of the atoms' spin on one B, it has 1 O at 1.48 Å, where O had 4 Dy at 2.25 to 2.34 Å (of which 4 Dy are now 2.48 to 4.06 Å away), and lies 1.7 Å off the site. At a charge of +2, with one unpaired electron and 62% of the atoms' spin on three Dy, it has 2 O at 1.40 Å, where O had 4 Dy at 2.25 to 2.34 Å (of which 4 Dy are now 2.60 to 4.73 Å away), and lies 2.3 Å off the site. At a charge of +3, it has 2 O at 1.39 Å, where O had 4 Dy at 2.25 to 2.34 Å (of which 4 Dy are now 2.61 to 4.71 Å away), and lies 2.3 Å off the site.", "The defect's own relaxation in HSE06 gained 0.02 eV at +5, 0.02 eV at +4, 0.01 eV at +3, 0.01 eV at +2, 0.01 eV at +1, 0.01 eV at 0, 0.02 eV at −1, 0.01 eV at −2 and 0.01 eV at −3.", "At a charge of +3 the defect can capture a hole from the valence-band top, which frees 2.74 eV. The atoms then rearrange, by 12.4 amu^½ Å in mass-weighted distance, and give 2.70 eV to phonons, so the emission peaks at 0.03 eV. Of that relaxation, 0.32 eV is the correction for the cell's size, mostly for the ions' polarisation beyond it. The motion and its forces are only those within the cell. An atom moves by 1.5 Å or more, even to the nearest copy of the final structure. Any error in HSE06's gap passes into these energies. So this capture's relaxation probably includes a step from one well to another, which one pair of parabolas doesn't describe, and no phonon energy, Huang–Rhys factor, barrier or width is given. By these energies so much of what the capture frees goes to phonons that it would hardly give light, so its peak is only for information. This hybrid's light, as it's calculated here, wasn't checked against measurement.", "That near the conduction-band bottom, and at so high a charge, (−1/−3) may not lie in the gap at all, given the error of the correction for the cell's size. At a charge of +5 the correction for the cell's size is 3.4 eV. It takes the charge as a point, and hasn't been tested here at so high a charge, so what rests on that state is less sure than usual.", "HSE06 often makes so wide a gap too narrow, by a few tenths of an eV or, in the widest, by over 2 eV, so levels may lie further from one edge or both than is given, and one just inside the true gap may be missed.", "At a charge of +2 and +3 it has moved so far that it is really an interstitial beside a vacancy."], "on DD-RSH-CAM": ["Our DFT code then relaxed the perfect cell and ten of the defect's structures in DD-RSH-CAM, on the same lattice. The perfect cell's atoms hardly moved. The valence-band top and the gap of 6.73 eV are DD-RSH-CAM's by our DFT code for the crystal's own cell, whose atoms were relaxed likewise, but on a k-mesh and with its symmetry kept. That narrowed the gap by 0.01 eV. The 4f electrons of Dy are held in the core, so any band edge, level or trapping that they would bring is left out. DD-RSH-CAM's share of exact exchange falls from 100% at short range to 25% at long range, which is the inverse of the crystal's electronic permittivity, and is half way between at 0.3 Å.", "At each structure's end our DFT code searched for a lower electronic state, with the net spin free. The atoms were held in that search, so it can miss a state that is lower only once they have moved. For the states that count it found none more than 0.03 eV lower.", "With r²SCAN, VASP also relaxed the states that are stable or nearly so in a larger supercell, of 160 atoms whose images lie 15.0 Å apart, and corrected them likewise. That changed their energies by +0.22 eV at +5, +0.11 eV at +4, +0.07 eV at +3, +0.06 eV at +2, −0.02 eV at +1, −0.04 eV at 0, −0.01 eV at −1, +0.01 eV at −2 and +0.07 eV at −3. DD-RSH-CAM wasn't run in that cell, and its energies at those charges are given the same changes. A still larger cell might move a level by up to as much again, either way. Any other charge takes the change of the nearest one that was repeated.", "As the Fermi level rises through the gap, the defect's charge goes from +5 to +4, then +3, then +2, then +1, then 0, then −1, then −3. (+5/+4) lies 3.25 eV above the valence-band top and 3.47 eV below the conduction-band bottom. (+4/+3) lies 3.90 eV above the valence-band top and 2.83 eV below the conduction-band bottom. (+3/+2) lies 4.36 eV above the valence-band top and 2.36 eV below the conduction-band bottom. (+2/+1) lies 5.19 eV above the valence-band top and 1.54 eV below the conduction-band bottom. (+1/0) lies 5.24 eV above the valence-band top and 1.48 eV below the conduction-band bottom. (0/−1) lies 5.34 eV above the valence-band top and 1.39 eV below the conduction-band bottom. (−1/−3) lies 6.38 eV above the valence-band top and 0.35 eV below the conduction-band bottom. It takes more than one electron at once, but there the charge −2 lies 0.08 eV higher, so near that a negative U isn't shown.", "Counting from the valence-band top, the study from r²SCAN's energies, in HSE06's gap of 5.5 eV, has (+5/+4) at 2.46 eV; (+4/+3) at 2.61 eV; (+3/+2) at 3.50 eV; (+2/0) at 4.11 eV; (0/−1) at 4.41 eV; (−1/−2) at 5.23 eV; (−2/−3) at 5.36 eV. That puts (+5/+4) 2.99 eV, (+4/+3) 2.84 eV, (+3/+2) 1.95 eV, (+2/0) 1.34 eV, (0/−1) 1.04 eV, (−1/−2) 0.22 eV and (−2/−3) 0.09 eV below HSE06's conduction-band bottom.", "At a charge of −3, it has 4 Dy at 2.29 to 2.59 Å, where O had 4 Dy at 2.25 to 2.34 Å, and lies 0.5 Å off the site. At a charge of −1, it has 1 O at 1.59 Å and 1 Dy at 2.42 Å, where O had 4 Dy at 2.25 to 2.34 Å (of which 3 Dy are now 2.65 to 4.02 Å away), and lies 1.6 Å off the site. At a charge of 0, with one unpaired electron and 36% of the atoms' spin on one B, it has 1 O at 1.48 Å, where O had 4 Dy at 2.25 to 2.34 Å (of which 4 Dy are now 2.49 to 4.06 Å away), and lies 1.7 Å off the site. At a charge of +1, it has 2 O at 1.40 Å, where O had 4 Dy at 2.25 to 2.34 Å (of which 4 Dy are now 2.62 to 4.77 Å away), and lies 2.4 Å off the site. At a charge of +2, with one unpaired electron and 50% of the atoms' spin on two Dy, it has 2 O at 1.40 Å, where O had 4 Dy at 2.25 to 2.34 Å (of which 4 Dy are now 2.61 to 4.74 Å away), and lies 2.3 Å off the site.", "The defect's own relaxation in DD-RSH-CAM gained 0.05 eV at +5, 0.05 eV at +4, 0.02 eV at +3, 0.03 eV at +2, 0.04 eV at +1, 0.01 eV at 0, 0.01 eV at −1, 0.01 eV at −2 and 0.02 eV at −3.", "At a charge of +5 the defect can capture an electron from the conduction-band bottom, which frees 3.47 eV. The atoms then move, by 3.8 amu^½ Å in mass-weighted distance, and give 1.02 eV to phonons, so the emission peaks at 2.46 eV. Of that relaxation, 0.34 eV is the correction for the cell's size, mostly for the ions' polarisation beyond it. The motion and its forces are only those within the cell. By the forces that set off that motion, the phonons' mean energy is 47 meV, and so the Huang–Rhys factor is 22. That makes the band 0.51 eV wide at half its height in the cold, and 0.61 eV at 300 K. The two states' parabolas cross 1.5 eV up, which is the classical barrier to capture without light. Any error in DD-RSH-CAM's gap passes into these energies. Stiff modes rule the phonons' mean energy, so the Huang–Rhys factor is a lower bound. This hybrid's light, as it's calculated here, wasn't checked against measurement.", "At a charge of +5 the correction for the cell's size is 3.4 eV. It takes the charge as a point, and hasn't been tested here at so high a charge, so what rests on that state is less sure than usual.", "The charges +1 and 0 are stable by 0.05 eV at most, which is within this method's error, so they may not all be stable. In our tests on oxides of Zn, Cd or main-group metals, DD-RSH-CAM's gap was usually wider than the measured one, in nine of them by 0.7 eV on average. So this gap may be too wide, and levels may lie nearer one edge or both than is given.", "At a charge of +1 and +2 it has moved so far that it is really an interstitial beside a vacancy."]}, "run_times": ["HSE06 single point, with a search for lower states, in our DFT code, 2 runs (80 atoms): 390 to 940 s each on 8 vCPUs (AMD EPYC, Intel Xeon).", "HSE06 relaxation, with a search for lower states, in our DFT code, 12 runs (80 atoms): 262 to 2,213 s each on 8 vCPUs (AMD EPYC, Intel Xeon).", "HSE06 band edges of the host in our DFT code (40 atoms): 62 s on 16 vCPUs (AMD EPYC).", "HSE06 relaxation of the host's own cell in our DFT code (40 atoms): 125 s on 8 vCPUs (AMD EPYC).", "HSE06 band edges of the host in our DFT code (40 atoms): 200 s on 8 vCPUs (Intel Xeon).", "DD-RSH-CAM single point, with a search for lower states, in our DFT code, 2 runs (80 atoms): 574 to 747 s each on 8 vCPUs (AMD EPYC).", "DD-RSH-CAM relaxation, with a search for lower states, in our DFT code, 11 runs (80 atoms): 232 to 5,614 s each on 8 vCPUs (AMD EPYC, Intel Xeon).", "DD-RSH-CAM band edges of the host in our DFT code (40 atoms): 78 s on 16 vCPUs (AMD EPYC).", "DD-RSH-CAM relaxation of the host's own cell in our DFT code (40 atoms): 244 s on 8 vCPUs (AMD EPYC).", "DD-RSH-CAM band edges of the host in our DFT code (40 atoms): 572 s on 8 vCPUs (Intel Xeon).", "HSE06 single point of a reference in our DFT code, 2 runs (2 to 12 atoms): 10 to 20 s each on 8 vCPUs (AMD EPYC).", "r²SCAN single point, with a search for lower states, in our DFT code, 9 runs (80 atoms): 58 to 197 s each on 8 vCPUs (AMD EPYC, Intel Xeon).", "r²SCAN single point of a reference in our DFT code, 2 runs (2 to 12 atoms): 4 to 9 s each on 8 vCPUs (AMD EPYC).", "G₀W₀ of the host in our DFT code (40 atoms): 27 s on 16 vCPUs (Intel Xeon).", "G₀W₀ of a doped supercell in our DFT code, 4 runs (80 atoms): 79 to 259 s each on 16 vCPUs (AMD EPYC, Intel Xeon)."]}